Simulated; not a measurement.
{"formula": "RbHo2Cu3S5", "space_group": "Cmcm", "property": "lattice thermal conductivity", "of": {"temperature_K": 600}, "method": {"name": "the phonons' Boltzmann equation with three-phonon, four-phonon and isotope scattering, and wave-like tunnelling between branches, on forces from r²SCAN", "program": "Our DFT code, phono3py 4.13 and FourPhonon 1.3, with our own scripts for the force constants", "known_error": "In our tests near 300 K, some in PBEsol, crystals that were too anharmonic for this method or had imaginary modes came out at 0.3 to 4 times the measured value."}, "notes": ["An element's sites are numbered in the order in which the structure lists them.", "Wavevectors q are in the reciprocal axes of the conventional cell.", "Our tests of these vibrations against measurement had no crystal with a partly filled 4f shell in the core.", "The remaining notes are on the crystal's structure and ground state.", "Ho is calculated as trivalent, with its 4f electrons held in the core, so their moment and levels are left out. Its PAW file is pslibrary's, regenerated with an added f projector that was set by agreement with VASP.", "r²SCAN puts Cu's and Ag's filled d levels too high, so such a compound's gap is typically 0.6 to 1.1 eV too narrow, and can close."], "caution": "Some of these results are doubtful; see the notes after them.", "structure": {"cell": {"a": 3.922, "b": 13.843, "c": 16.447}, "sites": [["Rb", "4c", 0, 0.0653, 0.25], ["Ho", "8f", 0, 0.1928, 0.5932], ["Cu", "4c", 0, 0.3459, 0.25], ["Cu", "8f", 0, 0.4174, 0.5368], ["S", "4c", 0, 0.7624, 0.25], ["S", "8f", 0, 0.167, 0.0688], ["S", "8f", 0, 0.4382, 0.1136]], "relaxed_in": "r²SCAN", "starting_structure": "a measured one from the Crystallography Open Database"}, "values": {"conductivity_W_per_m_K": null}, "ground_state": {"method": "r²SCAN", "program": "our DFT code", "energy_above_hull_meV_per_atom": 0, "magnetic_order_without_4f_moments": "none"}, "notes_on_the_results": {"notes": ["The conductivity isn't settled, since in displacements as large as thermal motion's at 600 K the cubic forces are 30.3% of the harmonic ones, and we trust force constants of the lattice at rest only up to 30%. The fitted force constants give no imaginary phonon.", "Its phonons' widths are on average 33.2% of their frequencies, counting none as over 100%, where we trust this perturbation theory only up to 8%. Without four-phonon scattering, whose calculated rates are unsure once they are so high, the mean width would be 18.3%. The solution itself came to 0.30 W/(m K), as a mean over directions. That and the figures below may be far off, and count as no values. In our tests, crystals that were too anharmonic mostly came out at 0.4 to 0.9 times their measured conductivities, but CuI at 4 times. The force constants were fitted to the forces in 64 randomly displaced supercells, with Born charges found by perturbation theory in our DFT code with r²SCAN.", "By direction, the solution came to 0.37 W/(m K) along a, 0.28 along b and 0.26 along c. These values by direction aren't settled, since the mesh of phonons is too coarse for them.", "The heat capacity is 2.01 MJ/(m³ K). In displacements as large as classical thermal motion's, the cubic forces are 30% of the harmonic ones. The strongest bonds set that figure, which says little of a loosely held atom. Over all the modes, most of which carry little heat, the phonons' widths are on average 33.2% of their frequencies, and would be 18.3% without four-phonon scattering. Four-phonon collisions make 41% of the scattering of those that carry the heat.", "Half of the heat is carried by phonons below 52 cm⁻¹, and nine tenths below 232, in a spectrum that reaches 349 and whose widest gap runs from 137 to 173. Half is carried by free paths of over 0.82 nm, in modes that hold 0.97% of the heat capacity. Half is carried by phonons that are faster than 1.6 km/s, and half by those that live longer than 0.53 ps. These medians follow whichever modes still carry the heat, so more scattering can raise them.", "By frequency, in steps of 50 cm⁻¹ from zero, the shares of the heat are 49, 23, 14, 0, 6 and 6%, with 2% above 300. By branch, counted from the lowest at each wavevector, the first 6 carry 4, 29, 9, 6, 5 and 1%, and the other 60 together 45%.", "These are the 8 modes with the largest shares of the heat on this mesh of 270 wavevectors, each with its number of equivalent wavevectors, its frequency, speed and lifetime, and their joint share: branch 2 at q = (0, 1/3, 0), ×2, 20 cm⁻¹, 2.3 km/s, 17 ps, 15.0%; branch 2 at q = (1/15, 0, 0), ×2, 15 cm⁻¹, 2.6 km/s, 11 ps, 7.6%; branch 2 at q = (1/15, 1/3, 0), ×4, 24 cm⁻¹, 2.4 km/s, 1.4 ps, 2.0%; branch 2 at q = (2/15, 0, 0), ×2, 29 cm⁻¹, 2.5 km/s, 3.3 ps, 1.9%; branch 5 at q = (0, 0, 1/3), ×2, 30 cm⁻¹, 3.6 km/s, 0.96 ps, 1.9%; branch 3 at q = (1/5, 1/3, 0), ×4, 43 cm⁻¹, 1.9 km/s, 2.6 ps, 1.6%; branch 3 at q = (0, 2/3, 1/3), ×4, 37 cm⁻¹, 1.4 km/s, 4.0 ps, 1.5%; branch 4 at q = (1/5, 0, 0), ×2, 43 cm⁻¹, 2.3 km/s, 3.1 ps, 1.4%. The modes nearest Γ also stand for the longer waves that the mesh misses, so their shares, and those of the lowest frequencies, depend on the mesh. The four-phonon rates are sampled at random, so the lifetime and share of a mode that is scattered mostly that way can be far off.", "It would be 72% higher without four-phonon scattering, the same with one isotope of each element, and the same by relaxation times, which treat every collision as resisting the flow. Tunnelling between modes gives 71% of it, or 0.21 W/(m K), which is left out of the shares of the heat above. Our own correction for the longest sound waves, which phono3py's mesh samples poorly, gives 4% of the conductivity. In grains of 100 nm, whose walls scatter every phonon, it is 0.30 W/(m K), or 100% as much. That includes 0.21 W/(m K) of tunnelling, which was calculated again with the walls' scattering added to the modes' widths. Of the heat in those grains, tunnelling aside, half is carried below 56 cm⁻¹ and nine tenths below 237, and the lowest three branches carry 38%. Tunnelling isn't calculated again for the mean values without four-phonon scattering and with one isotope of each element, but is held at 0.21 W/(m K).", "By the fitted force constants, the lowest optical mode at Γ is 25 cm⁻¹, with 53% of its kinetic energy on Cu (39% on Cu1 and 14% on Cu2), 32% on Ho and 13% on S; and the lowest mode of the waves that double the cell, at q = (0, 0, 1/2), is 21 cm⁻¹, moving the atoms mostly along b, with 43% of its kinetic energy on Ho, 29% on Cu (18% on Cu2 and 11% on Cu1) and 19% on S. Under 40 cm⁻¹ the fit can be off by tens of cm⁻¹, and can hide a weak instability. A mode can be low because its atoms are heavy, so these shares needn't show which atom is held most loosely.", "At 600 K its phonons are strongly damped. Heat then also shifts their frequencies, which is left out, and can change the value by a third or more. The 4f levels of Ho, which scatter phonons and hold heat in a real crystal, are left out.", "A separate calculation of its harmonic spectrum, by frozen waves, found no imaginary mode at its own wavevectors."]}, "run_times": {"this_property": ["Drawing of randomly displaced supercells: 3 s on 4 vCPUs (Intel Xeon).", "Our DFT code, r²SCAN single point, 68 runs: from 12 s (66 atoms, 5 k-points) to 99 s (110 atoms, 12 k-points) on 16 vCPUs (AMD EPYC), summing to 33 min.", "Our DFT code, r²SCAN DFPT permittivity and Born charges with their ground state (22 atoms, 48 k-points, 384-point k-mesh for the field's response in a reduced basis): 11 min on 16 vCPUs (AMD EPYC).", "phono3py and FourPhonon, phonon Boltzmann transport with three-phonon scattering and randomly sampled four-phonon processes, after a fit of force constants to given forces (22 atoms, 270 three-phonon q-points): 4.0 min on 16 vCPUs (AMD EPYC).", "Together these used 13 vCPU-hours."]}}